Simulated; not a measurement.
{"reaction": "[Rh(H₂O)₆]³⁺ + C₆H₄N₃⁻ ⇌ [Rh(C₆H₅N₃)(OH)(H₂O)₄]²⁺ + H₂O", "what": "Binding of C₆H₄N₃⁻, to give Rh(III) with 1 × benzotriazole, at a net charge of +2", "ligand": {"name": "benzotriazole", "as_a_neutral_molecule": "C₆H₅N₃", "SMILES_without_its_movable_protons,_and_with_its_donors_numbered": "c12ccccc1[n-:1][n:2][n:3]2"}, "about": "An equilibrium in water at 25 °C and infinite dilution, of the sort that decides what wet etches, cleans and polishes dissolve and keep in solution. A complex here has one central atom, and is given in its lowest form found, with whatever number of bound waters that has. Ions and ligands are crossed to fill series, so many of these species would really precipitate, polymerise or react further, or form too slowly to be seen, and none of that is considered.", "series": ["Binding of C₆H₄N₃⁻, to give M(III) with 1 × benzotriazole, at a net charge of +2", "Binding of L, with a charge of −1, to give Rh(III) with 1 × L, at a net charge of +2", "Binding of C₆H₄N₃⁻, to give Rh(III) with n × benzotriazole, at a net charge of +3 − n"], "method": {"solvent": "There are two models of the water, both inside a continuum. The fuller one gives each solute 12 explicit outer waters, beyond any that are bound to its centre. The other has no outer waters. The continuum has no hydrogen bonds, and hydrates small or highly charged ions too weakly, so without outer waters a reaction that neutralises charge is often too favourable by many powers of ten.", "structures": "The learned potential OrbMol-v2, with a cheap continuum and corrections from DFT, searched the number of bound waters, the donors, the protons' places, the shape and the conformation. The lowest forms were then relaxed in B3LYP-D4 by PySCF, in C-PCM water with SMD's radii, with def2-SVP on H to F, def2-TZVP on heavier atoms (less the main groups' f functions), and diffuse functions on N, chalcogens and halogens. They were ranked by their free energy in ωB97M-V, the main method, less 8 kJ/mol for each bound water, which is our estimate of its gain from outer waters. The lowest was given outer waters, as were any close second and any likely form with one or two more bound waters, which may last only among outer ones. The lowest of those was then taken, by that method and the potential's vibrations, or by DFT's own where those were in doubt. It's used in every method. The model with no outer waters uses the form from which that cluster was begun, which needn't be its own lowest. Except under its clusters, a species is described below as it is with no outer waters.", "outer_waters": "The learned potential searched about 250 arrangements of the outer waters on that form, and B3LYP-D4 relaxed the whole of the likeliest cluster in which the solute keeps its protons and ligands. Its vibrations are from one-sided differences of DFT's forces, less the potential's estimate of their anharmonic error. A solute X has the chemical potential of X(H₂O)₁₂, less that of (H₂O)₁₂ at a twelfth of the liquid's concentration. One minimum so stands for the liquid's many arrangements. Bound waters may come off as it relaxes, which leaves more than 12 outer ones, and those further ones are subtracted at water's own chemical potential. The solute's conformation isn't searched again among the waters, so it may keep an inner hydrogen bond that they would really open. A free ligand, or an ion with only water's ligands, usually has the mean of two or three independent searches. Any CCSD(T) value with outer waters is ωB97M-V's, plus what CCSD(T) changes in the reaction without them, in which each proton is for this counted as H₃O⁺ less H₂O. There is none if a species has another form among the waters.", "free_energies": "All methods share the terms for nuclear motion: a rigid rotor with B3LYP-D4's unscaled harmonic vibrations, from differences of its forces, with Grimme's free-rotor entropy for modes under about 100 cm⁻¹. Small imaginary wavenumbers, which waters' nearly free turns often give, count as real. The terms include the spin's multiplicity and the symmetry number, which for a complex and its clusters is that of its donors on the nearest ideal polyhedron, halved if it's chiral and its ligand isn't. A linear complex has the whole molecule's, if that is larger. Other forms, conformers and orbital degeneracy aren't counted. Solutes are at 1 mol/L, and water is the pure liquid.", "energies": "Final energies are single points by PySCF, in the def2-TZVPD basis with density fitting, in SMD's continuum of water at 25 °C, with SMD18's radii for Br and I and at least 2 Å for each metal. Elements past Kr have def2's scalar-relativistic core potentials, and there is no other relativity, no spin–orbit coupling and no counterpoise correction. The second continuum is C-PCM, with 1.2 times the van der Waals radii (1.32 Å for H, and at least 2.4 Å for metals) and no surface tensions. The values in a vacuum are on the same structures. There most ions with two or more negative charges don't bind their last electrons, which only the basis holds in.", "water": "With outer waters, a water molecule's chemical potential is the step from (H₂O)₁₂ to (H₂O)₁₃, by the means of about 16 searches of each. Without them, it's that of one molecule in the continuum, at 55.34 mol/L.", "properties": "Charges, spins and Wiberg's bond orders are of ωB97M-V's orbitals in SMD, in intrinsic atomic orbitals that are built on the free atoms' Hartree–Fock orbitals. The frontier levels are that calculation's too, where the lowest empty one is often a diffuse state, and the dipole is about the centre of mass.", "tests": "Of 464 species that were searched again with twice the starts, 13 came out over 14 kJ/mol lower with outer waters, which is 2.5 powers of ten in a constant, and 13 as much higher. The largest fall was 25 kJ/mol. Of 925 searches of outer waters on ions that had several, 1 ended over 25 kJ/mol above their middle one, or the lower of two. Such a stray is left out, but wouldn't be noticed in a complex with a ligand, which nearly always has only one. In 189 reactions with no outer waters, ωB97M-V/def2-QZVPPD was 2.9 kJ/mol from the main method on average (4.2% of their free energies' mean size). In 189 reactions with no outer waters, ωB97M-V by Psi4 was 0.9 kJ/mol from the main method on average (1.3% of their free energies' mean size).", "runs": "The runs below include those on rival forms, whose warnings needn't apply to the forms that are used."}, "results": [{"model": "with 12 outer waters", "equation": "[Rh(H₂O)₆]³⁺ + C₆H₄N₃⁻ ⇌ [Rh(C₆H₅N₃)(OH)(H₂O)₄]²⁺ + H₂O", "known_error": "Against 553 binding constants that were measured, or follow from measured constants, ωB97M-V's values with 12 outer waters were 2.5 powers of ten off on average (50% of their mean size), with a mean error of +1.8. The other methods' average misses were: PBE0-D3(BJ) 3.3, r²SCAN-D4 2.9, CCSD(T) 2.5 (on 131). Between like-charged cases that differ only in the ion or the ligand, the 2741 changes were off by 67% of their measured mean size, and 92% of the 1754 of a power of ten or more had the right sign. Within one oxidation state, the 2708 changes were off by 67% of their measured mean size, and 92% of the 1736 of a power of ten or more had the right sign. The check of ωB97M-V, whose marks were 2 powers of ten, 50% and 85%, was missed. For the 270 with a ligand that we class, like this one, as binding by one donor, the mean error was +0.3, with a standard deviation of 1.9. For the 51 with this case's charges, the mean error was +0.3, with a standard deviation of 2.1. Too few have this ion or this ligand to give an error for those.", "scatter": "Independent searches of one solute's outer waters scatter by about 6 kJ/mol, which here is a standard deviation of about 1.3 in the value.", "log₁₀ K of binding": {"ωB97M-V": 13.4, "PBE0-D3(BJ)": 13.6, "r²SCAN-D4": 14.4}, "agreement": "The 3 methods agree in sign, and span 1.0, or 7% of ωB97M-V's value. They share the structures and the model of the water, whose errors aren't in that spread."}, {"model": "with no outer waters", "equation": "[Rh(H₂O)₆]³⁺ + C₆H₄N₃⁻ ⇌ [Rh(C₆H₅N₃)(OH)(H₂O)₄]²⁺ + H₂O", "known_error": "Against 553 binding constants that were measured, or follow from measured constants, ωB97M-V's values with no outer waters were 9.3 powers of ten off on average (185% of their mean size), with a mean error of +9.3. The other methods' average misses were: PBE0-D3(BJ) 10.0, r²SCAN-D4 10.1, LC-ωPBE-D3(BJ) 10.4, CCSD(T) 9.1 (on 188). Between like-charged cases that differ only in the ion or the ligand, the 2741 changes were off by 121% of their measured mean size, and 93% of the 1754 of a power of ten or more had the right sign. Within one oxidation state, the 2708 changes were off by 120% of their measured mean size, and 93% of the 1736 of a power of ten or more had the right sign. The check of ωB97M-V, whose marks were 2 powers of ten, 50% and 85%, was missed. For the 270 with a ligand that we class, like this one, as binding by one donor, the mean error was +6.9, with a standard deviation of 5.1. For the 51 with this case's charges, the mean error was +10.5, with a standard deviation of 5.4. Too few have this ion or this ligand to give an error for those.", "log₁₀ K of binding": {"ωB97M-V": 23.2, "PBE0-D3(BJ)": 25.2, "r²SCAN-D4": 25.8, "LC-ωPBE-D3(BJ)": 25.7}, "agreement": "The 4 methods agree in sign, and span 2.6, or 11% of ωB97M-V's value. They share the structures and the model of the water, whose errors aren't in that spread.", "in_another_continuum": {"ωB97M-V in C-PCM": 32.6}}], "free_energy's_parts_kJ_per_mol": {"ωB97M-V energy in a vacuum": -1536.3, "ωB97M-V SMD solvation": 1390.4, "B3LYP-D4 nuclear motion, with spin and symmetry": 13.3, "total with no outer waters": -132.5, "ωB97M-V change to the model with outer waters": 56.3, "total with 12 outer waters": -76.3}, "species": [{"species": "[Rh(H₂O)₆]³⁺", "spin": "singlet", "spins_tried": ["singlet"], "coordination_number": 6, "shape": "octahedral", "bonds_to_the_centre": [{"donor": "H₂O", "B3LYP-D4_lengths_Å": [2.039, 2.039, 2.04, 2.04, 2.041, 2.042], "ωB97M-V_bond_orders": [0.37, 0.37, 0.37, 0.37, 0.37, 0.37]}], "ωB97M-V_charges_e": {"Rh": 1.47, "H₂O, on average": 0.26}, "most_positive_proton": {"on": "O", "ωB97M-V_charge_e": 0.458, "B3LYP-D4_bond_length_Å": 0.976}, "ωB97M-V_levels_eV": {"highest filled": -11.937, "lowest empty": -0.807}, "ωB97M-V_dipole_D": 5.54, "ωB97M-V_SMD_solvation_energy_kJ_per_mol": -2022.3, "B3LYP-D4_zero_point_energy_kJ_per_mol": 412.5, "symmetry_number": 24, "searched": {"relaxations by the learned potential": 264, "constitutions ranked by DFT": 4, "forms that DFT began to relax": 5}, "its_clusters_with_outer_waters": [{"hydrogen_bonds_given_to_the_outer_waters": 12, "hydrogen_bonds_taken_from_them": 3, "ωB97M-V_charge_on_them_e": 1.0, "B3LYP-D4_bonds_to_the_centre_Å": {"H₂O": [2.039, 2.041, 2.051, 2.056, 2.058, 2.059]}, "ωB97M-V_chemical_potential_less_that_with_no_outer_waters_kJ_per_mol": -100.4}, {"hydrogen_bonds_given_to_the_outer_waters": 12, "hydrogen_bonds_taken_from_them": 4, "ωB97M-V_charge_on_them_e": 0.99, "B3LYP-D4_bonds_to_the_centre_Å": {"H₂O": [2.039, 2.042, 2.045, 2.051, 2.061, 2.067]}, "ωB97M-V_chemical_potential_less_that_with_no_outer_waters_kJ_per_mol": -102.0}, {"hydrogen_bonds_given_to_the_outer_waters": 12, "hydrogen_bonds_taken_from_them": 3, "ωB97M-V_charge_on_them_e": 1.0, "B3LYP-D4_bonds_to_the_centre_Å": {"H₂O": [2.043, 2.046, 2.048, 2.051, 2.059, 2.06]}, "ωB97M-V_chemical_potential_less_that_with_no_outer_waters_kJ_per_mol": -105.0}]}, {"species": "C₆H₄N₃⁻", "spin": "singlet", "ωB97M-V_most_negative_donor's_charge_e": -0.39, "ωB97M-V_levels_eV": {"highest filled": -8.042, "lowest empty": 1.337}, "ωB97M-V_dipole_D": 9.48, "ωB97M-V_SMD_solvation_energy_kJ_per_mol": -246.2, "B3LYP-D4_zero_point_energy_kJ_per_mol": 244.1, "symmetry_number": 2, "searched": {"relaxations by the learned potential": 176, "constitutions ranked by DFT": 1, "forms that DFT began to relax": 2}, "its_clusters_with_outer_waters": [{"hydrogen_bonds_given_to_the_outer_waters": 0, "hydrogen_bonds_taken_from_them": 5, "ωB97M-V_charge_on_them_e": -0.36, "ωB97M-V_chemical_potential_less_that_with_no_outer_waters_kJ_per_mol": -1.6}, {"hydrogen_bonds_given_to_the_outer_waters": 0, "hydrogen_bonds_taken_from_them": 5, "ωB97M-V_charge_on_them_e": -0.35, "ωB97M-V_chemical_potential_less_that_with_no_outer_waters_kJ_per_mol": -9.4}, {"hydrogen_bonds_given_to_the_outer_waters": 0, "hydrogen_bonds_taken_from_them": 4, "ωB97M-V_charge_on_them_e": -0.36, "ωB97M-V_chemical_potential_less_that_with_no_outer_waters_kJ_per_mol": -2.5}]}, {"species": "[Rh(C₆H₅N₃)(OH)(H₂O)₄]²⁺", "spin": "singlet", "spins_tried": ["singlet"], "coordination_number": 6, "shape": "octahedral", "opposite_each_other": ["H₂O and H₂O", "H₂O and OH", "H₂O and ring N (like atom 1) of C₆H₅N₃"], "bonds_to_the_centre": [{"donor": "ring N (like atom 1) of C₆H₅N₃", "B3LYP-D4_lengths_Å": [1.997], "ωB97M-V_bond_orders": [0.48]}, {"donor": "OH", "B3LYP-D4_lengths_Å": [1.966], "ωB97M-V_bond_orders": [0.61]}, {"donor": "H₂O", "B3LYP-D4_lengths_Å": [2.051, 2.055, 2.094, 2.131], "ωB97M-V_bond_orders": [0.35, 0.34, 0.28, 0.24]}], "ωB97M-V_charges_e": {"Rh": 1.35, "C₆H₅N₃": 0.34, "OH": -0.52, "H₂O, on average": 0.21}, "the_ligands'_movable_protons_are_on": {"ring N (like atom 1)": 1}, "most_positive_proton": {"on": "O", "ωB97M-V_charge_e": 0.45, "B3LYP-D4_bond_length_Å": 0.975}, "ωB97M-V_levels_eV": {"highest filled": -9.381, "lowest empty": -0.062}, "ωB97M-V_dipole_D": 10.01, "ωB97M-V_SMD_solvation_energy_kJ_per_mol": -847.2, "B3LYP-D4_zero_point_energy_kJ_per_mol": 595.8, "symmetry_number": 1, "searched": {"relaxations by the learned potential": 220, "constitutions ranked by DFT": 14, "forms that DFT began to relax": 9}, "B3LYP-D4_harmonic_wavenumbers_cm⁻¹": "51 69 74 91 144 147 161 164 169 185 193 197 206 219 224 227 269 288 303 340 388 415 447 453 455 473 558 576 582 610 645 653 654 657 682 701 749 773 781 795 801 802 848 890 919 995 1000 1021 1039 1068 1136 1151 1201 1269 1313 1330 1375 1430 1432 1485 1545 1587 1592 1600 1604 1648 1678 3198 3208 3224 3244 3564 3686 3692 3700 3708 3758 3764 3772 3778 3782", "B3LYP-D4_atoms_Å": "Rh 0.000 0.000 0.000; C 1.516 3.876 -0.544; C 1.853 4.997 -1.318; C 1.542 4.916 -2.666; C 0.919 3.767 -3.228; C 0.585 2.662 -2.463; C 0.897 2.733 -1.093; N 0.729 1.859 -0.040; N 1.190 2.374 1.062; N 1.659 3.572 0.780; H 2.331 5.873 -0.877; H 1.781 5.757 -3.320; H 0.699 3.761 -4.298; H 0.103 1.785 -2.892; O -1.482 0.380 -1.235; O 1.192 -0.484 -1.603; O -0.755 -1.950 0.109; O 1.594 -0.576 1.292; O -1.186 0.526 1.589; H 1.887 0.149 1.874; H -1.740 1.312 -1.157; H -1.182 -0.146 2.295; H 0.684 -0.452 -2.435; H -0.192 -2.607 -0.339; H 2.067 4.139 1.526; H -2.117 0.615 1.311; H -1.621 -2.002 -0.336; H 1.354 -1.307 1.887; H 1.556 -1.386 -1.545", "its_clusters_with_outer_waters": [{"hydrogen_bonds_given_to_the_outer_waters": 9, "hydrogen_bonds_taken_from_them": 4, "ωB97M-V_charge_on_them_e": 0.49, "B3LYP-D4_bonds_to_the_centre_Å": {"ring N (like atom 1) of C₆H₅N₃": [2.012], "OH": [2.01], "H₂O": [2.051, 2.067, 2.088, 2.09]}, "ωB97M-V_chemical_potential_less_that_with_no_outer_waters_kJ_per_mol": -59.7}], "the_first_cluster's_B3LYP-D4_atoms_Å": "Rh 0.000 0.000 0.000; C 1.495 3.914 -0.442; C 1.829 5.055 -1.191; C 1.621 4.967 -2.557; C 1.101 3.789 -3.162; C 0.771 2.665 -2.424; C 0.976 2.742 -1.033; N 0.773 1.858 0.005; N 1.127 2.412 1.131; N 1.559 3.630 0.889; H 2.229 5.951 -0.716; H 1.862 5.822 -3.192; H 0.959 3.774 -4.244; H 0.376 1.771 -2.897; O -1.514 0.578 -1.189; O 1.151 -0.532 -1.633; O -0.820 -1.922 0.045; O 1.599 -0.682 1.157; O -1.114 0.456 1.661; H 1.708 -0.196 2.019; H -1.750 1.503 -1.022; H -0.773 -0.083 2.442; H 0.579 -0.522 -2.456; H -0.233 -2.552 -0.437; H 1.867 4.229 1.705; H -2.063 0.149 1.560; H -1.712 -1.948 -0.385; H 1.531 -1.648 1.395; H 1.405 -1.481 -1.507; O 1.767 0.822 3.406; H 0.978 0.472 3.856; H 1.435 1.543 2.832; O -3.577 -0.561 1.580; H -3.694 -0.883 0.652; H -4.335 0.010 1.775; O 1.508 -3.286 1.717; H 0.640 -3.673 2.015; H 2.184 -3.624 2.323; O 2.153 5.052 3.110; H 3.052 4.922 3.449; H 1.560 4.554 3.733; O -2.699 -2.467 3.340; H -3.139 -1.832 2.723; H -3.364 -2.716 3.999; O 1.343 -3.169 -1.004; H 1.483 -3.953 -1.555; H 1.611 -3.405 -0.085; O -0.402 -1.057 3.711; H -1.237 -1.585 3.749; H 0.271 -1.689 3.408; O -1.510 3.060 2.707; H -2.398 3.008 3.092; H -1.353 2.174 2.315; O 0.406 3.601 4.610; H 0.839 2.754 4.802; H -0.296 3.378 3.948; O -0.680 -0.316 -3.549; H -1.124 -1.156 -3.742; H -1.174 0.075 -2.776; O -0.858 -4.353 2.472; H -1.239 -4.872 1.748; H -1.559 -3.708 2.722; O -3.243 -1.349 -0.954; H -2.727 -0.518 -1.181; H -3.734 -1.620 -1.743"}], "run_times": ["a search by a learned potential (OrbMol-v2, with a cheap continuum), with single points by B3LYP-D4 in C-PCM water in PySCF, 3 runs (3 to 19 atoms): 18 to 146 s each on 8 vCPUs (AMD EPYC).", "relaxation of the likeliest forms by B3LYP-D4 in C-PCM water, in PySCF (19 atoms): 352 s on 8 vCPUs (AMD EPYC).", "a search by a learned potential (OrbMol-v2, with a cheap continuum), with single points and forces by B3LYP-D4 in C-PCM water in PySCF (19 atoms): 122 s on 8 vCPUs (AMD EPYC).", "relaxation of the likeliest forms by B3LYP-D4 in C-PCM water, in PySCF, 2 runs (3 to 13 atoms): 17 to 59 s each on 4 vCPUs (AMD EPYC).", "vibrations by B3LYP-D4 in C-PCM water, in PySCF, 2 runs (3 to 13 atoms): 5 to 371 s each on 4 vCPUs (AMD EPYC).", "def2-TZVPD single points in PySCF, in four functionals in SMD water, and in ωB97M-V also in C-PCM and a vacuum, 6 runs (3 to 19 atoms): 11 to 450 s each on 4 vCPUs (AMD EPYC).", "vibrations by B3LYP-D4 in C-PCM water, in PySCF, 2 runs (19 to 29 atoms): 204 to 1,333 s each on 16 vCPUs (AMD EPYC).", "a search of outer waters by a learned potential (OrbMol-v2, with a cheap continuum), 7 runs (49 to 65 atoms): 498 to 1,785 s each on 32 vCPUs (AMD EPYC, Intel Xeon).", "relaxation with outer waters by B3LYP-D4 in C-PCM water, in PySCF, 6 runs (49 to 55 atoms): 421 to 941 s each on 16 vCPUs (AMD EPYC).", "vibrations with outer waters by B3LYP-D4 in C-PCM water, in PySCF, 16 runs (49 to 65 atoms): 1,008 to 5,382 s each on 32 vCPUs (AMD EPYC, Intel Xeon).", "def2-TZVPD single points in PySCF, in three functionals in SMD water, 6 runs (49 to 55 atoms): 663 to 1,508 s each on 16 vCPUs (AMD EPYC).", "a search by a learned potential (OrbMol-v2, with a cheap continuum), with single points and forces by B3LYP-D4 in C-PCM water in PySCF (29 atoms): 645 s on 16 vCPUs (Intel Xeon).", "relaxation of the likeliest forms by B3LYP-D4 in C-PCM water, in PySCF (29 atoms): 1,320 s on 16 vCPUs (Intel Xeon).", "def2-TZVPD single points in PySCF, in four functionals in SMD water, and in ωB97M-V also in C-PCM and a vacuum, 4 runs (29 atoms): 1,144 to 1,529 s each on 8 vCPUs (AMD EPYC).", "relaxation with outer waters by B3LYP-D4 in C-PCM water, in PySCF (65 atoms): 1,011 s on 32 vCPUs (Intel Xeon).", "def2-TZVPD single points in PySCF, in three functionals in SMD water (65 atoms): 2,007 s on 32 vCPUs (Intel Xeon)."]}